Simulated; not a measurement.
{"series": "Responses to fields and strains: ZrO2 with 2 Sc on cation sites and 1 anion vacancy, in a cell of 32 formula units, as a (111) film", "what_changes": "the strain", "about": "These values are gathered from the members' own records, and the series may have further members that aren't given here. A pair of members is compared in the methods that have both. The methods disagree on it if two put it in opposite orders, each by more than any stated margin, and it's otherwise too close to tell if one is within that margin. Signs are counted likewise. A percentage is null where the mean size is within the margin. Agreement between methods doesn't show that they're right.", "quantities": [{"quantity": "the polar phase's static permittivity normal to the film", "methods_and_checks": ["DFT, for one domain at 0 K, from structures that the learned potential PET-MAD proposed. Each functional has its own relaxations. Against measurements, the static permittivity of stress-free cells in r²SCAN+rVV10 had errors of −31 to +145% (8 values) in HfO2 and its alloys and −11 to +27% (6 values) in ZrO2 and its alloys."], "members": [{"member": "-3%", "r²SCAN+rVV10": 24.8, "r²SCAN": 25.5, "PBEsol": 26.1, "LDA": 24.7}, {"member": "-2%", "r²SCAN+rVV10": 24.3, "r²SCAN": 25.0, "PBEsol": 25.6, "LDA": 24.1}, {"member": "-1%", "r²SCAN+rVV10": 24.3, "r²SCAN": 24.9, "PBEsol": 25.5, "LDA": 24.0}, {"member": "0%", "r²SCAN+rVV10": 24.5, "r²SCAN": 25.2, "PBEsol": 25.8, "LDA": 24.3}, {"member": "1%", "r²SCAN+rVV10": 25.3, "r²SCAN": 26.1, "PBEsol": 26.7, "LDA": 25.2}, {"member": "2%", "r²SCAN+rVV10": 27.4, "r²SCAN": 28.4, "PBEsol": 28.9, "LDA": 27.5}, {"member": "3%", "note": "In r²SCAN+rVV10, r²SCAN and PBEsol the polar cell lies 26 to 31% of the way from the pure phase to the tetragonal phase, so its piezoelectric constants can be far from an undistorted one's.", "r²SCAN+rVV10": 35.7, "r²SCAN": 41.0, "PBEsol": 39.2, "LDA": 40.4}], "agreement": {"margin": 0.4, "all methods": {"on_each_member's_sign": {"agree": 7, "disagree": 0}, "on_each_pair's_order": {"agree": 17, "disagree": 0, "too_close_to_tell": 4}}, "r²SCAN against r²SCAN+rVV10": {"on_each_member's_sign": {"agree": 7, "disagree": 0}, "on_each_pair's_order": {"agree": 17, "disagree": 0, "too_close_to_tell": 4}, "mean_difference": 1.4, "mean_absolute_difference_as_percent_of_the_mean_size": 5.3, "mean_absolute_difference_in_changes_between_members_as_percent_of_their_mean_size": 35.9}, "PBEsol against r²SCAN+rVV10": {"on_each_member's_sign": {"agree": 7, "disagree": 0}, "on_each_pair's_order": {"agree": 17, "disagree": 0, "too_close_to_tell": 4}, "mean_difference": 1.64, "mean_absolute_difference_as_percent_of_the_mean_size": 6.2, "mean_absolute_difference_in_changes_between_members_as_percent_of_their_mean_size": 18.0}, "LDA against r²SCAN+rVV10": {"on_each_member's_sign": {"agree": 7, "disagree": 0}, "on_each_pair's_order": {"agree": 17, "disagree": 0, "too_close_to_tell": 4}, "mean_difference": 0.557, "mean_absolute_difference_as_percent_of_the_mean_size": 3.1, "mean_absolute_difference_in_changes_between_members_as_percent_of_their_mean_size": 38.1}}}, {"quantity": "the polar phase's e33, in C/m²", "methods_and_checks": ["DFT, for one domain at 0 K, from structures that the learned potential PET-MAD proposed. Each functional has its own relaxations. Signs are for an axis along the polarisation, as counted from the fluorite structure. This quantity wasn't checked against measurements in HfO2 or ZrO2."], "members": [{"member": "-3%", "r²SCAN+rVV10": -2.47, "r²SCAN": -2.1, "PBEsol": -2.33, "LDA": -2.89}, {"member": "-2%", "r²SCAN+rVV10": -1.89, "r²SCAN": -1.61, "PBEsol": -1.79, "LDA": -2.14}, {"member": "-1%", "r²SCAN+rVV10": -1.56, "r²SCAN": -1.34, "PBEsol": -1.47, "LDA": -1.74}, {"member": "0%", "r²SCAN+rVV10": -1.35, "r²SCAN": -1.18, "PBEsol": -1.28, "LDA": -1.49}, {"member": "1%", "r²SCAN+rVV10": -1.26, "r²SCAN": -1.15, "PBEsol": -1.19, "LDA": -1.34}, {"member": "2%", "r²SCAN+rVV10": -1.33, "r²SCAN": -1.35, "PBEsol": -1.29, "LDA": -1.31}, {"member": "3%", "note": "In r²SCAN+rVV10, r²SCAN and PBEsol the polar cell lies 26 to 31% of the way from the pure phase to the tetragonal phase, so its piezoelectric constants can be far from an undistorted one's.", "r²SCAN+rVV10": -2.03, "r²SCAN": -2.83, "PBEsol": -2.23, "LDA": -1.98}], "agreement": {"margin": 0.015, "all methods": {"on_each_member's_sign": {"agree": 7, "disagree": 0}, "on_each_pair's_order": {"agree": 16, "disagree": 4, "too_close_to_tell": 1}}, "r²SCAN against r²SCAN+rVV10": {"on_each_member's_sign": {"agree": 7, "disagree": 0}, "on_each_pair's_order": {"agree": 18, "disagree": 2, "too_close_to_tell": 1}, "mean_difference": 0.0471, "mean_absolute_difference_as_percent_of_the_mean_size": 16.6, "mean_absolute_difference_in_changes_between_members_as_percent_of_their_mean_size": 75.8}, "PBEsol against r²SCAN+rVV10": {"on_each_member's_sign": {"agree": 7, "disagree": 0}, "on_each_pair's_order": {"agree": 20, "disagree": 0, "too_close_to_tell": 1}, "mean_difference": 0.0443, "mean_absolute_difference_as_percent_of_the_mean_size": 6.0, "mean_absolute_difference_in_changes_between_members_as_percent_of_their_mean_size": 20.8}, "LDA against r²SCAN+rVV10": {"on_each_member's_sign": {"agree": 7, "disagree": 0}, "on_each_pair's_order": {"agree": 19, "disagree": 2}, "mean_difference": -0.143, "mean_absolute_difference_as_percent_of_the_mean_size": 9.6, "mean_absolute_difference_in_changes_between_members_as_percent_of_their_mean_size": 36.8}}}, {"quantity": "the polar phase's d33 with its plane clamped, in pm/V", "methods_and_checks": ["DFT, for one domain at 0 K, from structures that the learned potential PET-MAD proposed. Each functional has its own relaxations. Signs are for an axis along the polarisation, as counted from the fluorite structure. This quantity wasn't checked against measurements in HfO2 or ZrO2."], "members": [{"member": "-3%", "r²SCAN+rVV10": -4.32, "r²SCAN": -4.5, "PBEsol": -4.24, "LDA": -4.15}, {"member": "-2%", "r²SCAN+rVV10": -3.05, "r²SCAN": -3.15, "PBEsol": -2.94, "LDA": -2.72}, {"member": "-1%", "r²SCAN+rVV10": -2.24, "r²SCAN": -2.31, "PBEsol": -2.11, "LDA": -1.87}, {"member": "0%", "r²SCAN+rVV10": -1.5, "r²SCAN": -1.57, "PBEsol": -1.35, "LDA": -1.08}, {"member": "1%", "r²SCAN+rVV10": -0.56, "r²SCAN": -0.6, "PBEsol": -0.35, "LDA": -0.01}, {"member": "2%", "r²SCAN+rVV10": 1.16, "r²SCAN": 1.23, "PBEsol": 1.52, "LDA": 2.01}, {"member": "3%", "note": "In r²SCAN+rVV10, r²SCAN and PBEsol the polar cell lies 26 to 31% of the way from the pure phase to the tetragonal phase, so its piezoelectric constants can be far from an undistorted one's.", "r²SCAN+rVV10": 7.48, "r²SCAN": 11.37, "PBEsol": 9.43, "LDA": 14.02}], "agreement": {"margin": 0.05, "all methods": {"on_each_member's_sign": {"agree": 6, "disagree": 0, "too_close_to_tell": 1}, "on_each_pair's_order": {"agree": 21, "disagree": 0}}, "r²SCAN against r²SCAN+rVV10": {"on_each_member's_sign": {"agree": 7, "disagree": 0}, "on_each_pair's_order": {"agree": 21, "disagree": 0}, "mean_difference": 0.5, "mean_absolute_difference_as_percent_of_the_mean_size": 21.8, "mean_absolute_difference_in_changes_between_members_as_percent_of_their_mean_size": 27.6}, "PBEsol against r²SCAN+rVV10": {"on_each_member's_sign": {"agree": 7, "disagree": 0}, "on_each_pair's_order": {"agree": 21, "disagree": 0}, "mean_difference": 0.427, "mean_absolute_difference_as_percent_of_the_mean_size": 14.7, "mean_absolute_difference_in_changes_between_members_as_percent_of_their_mean_size": 13.6}, "LDA against r²SCAN+rVV10": {"on_each_member's_sign": {"agree": 6, "disagree": 0, "too_close_to_tell": 1}, "on_each_pair's_order": {"agree": 21, "disagree": 0}, "mean_difference": 1.32, "mean_absolute_difference_as_percent_of_the_mean_size": 45.4, "mean_absolute_difference_in_changes_between_members_as_percent_of_their_mean_size": 44.7}}}, {"quantity": "the tetragonal phase's static permittivity normal to the film, with its fourfold axis at about 55° to the film's normal", "methods_and_checks": ["DFT, for one domain at 0 K, from structures that the learned potential PET-MAD proposed. Each functional has its own relaxations. Against measurements, the static permittivity of stress-free cells in r²SCAN+rVV10 had errors of −31 to +145% (8 values) in HfO2 and its alloys and −11 to +27% (6 values) in ZrO2 and its alloys."], "members": [{"member": "-3%", "note": "In r²SCAN+rVV10, r²SCAN and PBEsol the tetragonal cell has distorted with the cell's own period, and only 8 to 38% of the Hf and Zr that could have eight bonds keep them. That can halve its permittivity. The other methods are in a less distorted form.", "r²SCAN+rVV10": 30.3, "r²SCAN": 27.5, "PBEsol": 30.0, "LDA": 44.6}, {"member": "-2%", "r²SCAN+rVV10": 65.1, "r²SCAN": 53.2, "PBEsol": 74.7, "LDA": 47.4}, {"member": "-1%", "r²SCAN+rVV10": 56.6, "r²SCAN": 74.3, "PBEsol": 61.9, "LDA": 43.0}, {"member": "0%", "r²SCAN+rVV10": 43.6, "r²SCAN": 49.4, "PBEsol": 46.0, "LDA": 37.1}, {"member": "1%", "r²SCAN+rVV10": 35.0, "r²SCAN": 36.9, "PBEsol": 37.0, "LDA": 32.4}, {"member": "2%", "note": "In every method the tetragonal cell has distorted with the cell's own period, and only 46 to 69% of the Hf and Zr that could have eight bonds keep them. That can halve its permittivity.", "r²SCAN+rVV10": 27.6, "r²SCAN": 27.6, "PBEsol": 28.3, "LDA": 27.8}, {"member": "3%", "note": "In every method the tetragonal cell has distorted with the cell's own period, and only 23 to 34% of the Hf and Zr that could have eight bonds keep them. That can halve its permittivity.", "r²SCAN+rVV10": 23.9, "r²SCAN": 24.4, "PBEsol": 25.1, "LDA": 23.8}], "agreement": {"margin": 0.5, "all methods": {"on_each_member's_sign": {"agree": 7, "disagree": 0}, "on_each_pair's_order": {"agree": 16, "disagree": 4, "too_close_to_tell": 1}}, "r²SCAN against r²SCAN+rVV10": {"on_each_member's_sign": {"agree": 7, "disagree": 0}, "on_each_pair's_order": {"agree": 19, "disagree": 1, "too_close_to_tell": 1}, "mean_difference": 1.6, "mean_absolute_difference_as_percent_of_the_mean_size": 14.4, "mean_absolute_difference_in_changes_between_members_as_percent_of_their_mean_size": 55.4}, "PBEsol against r²SCAN+rVV10": {"on_each_member's_sign": {"agree": 7, "disagree": 0}, "on_each_pair's_order": {"agree": 21, "disagree": 0}, "mean_difference": 2.99, "mean_absolute_difference_as_percent_of_the_mean_size": 7.6, "mean_absolute_difference_in_changes_between_members_as_percent_of_their_mean_size": 20.6}, "LDA against r²SCAN+rVV10": {"on_each_member's_sign": {"agree": 7, "disagree": 0}, "on_each_pair's_order": {"agree": 18, "disagree": 3}, "mean_difference": -3.71, "mean_absolute_difference_as_percent_of_the_mean_size": 19.5, "mean_absolute_difference_in_changes_between_members_as_percent_of_their_mean_size": 66.7}}}, {"quantity": "the monoclinic phase's static permittivity normal to the film, with its long axis (when stress-free) at about 55° to the film's normal, its twofold axis at about 55° to the film's normal and the normal within its acute angle", "methods_and_checks": ["DFT, for one domain at 0 K, from structures that the learned potential PET-MAD proposed. Each functional has its own relaxations. Against measurements, the static permittivity of stress-free cells in r²SCAN+rVV10 had errors of −31 to +145% (8 values) in HfO2 and its alloys and −11 to +27% (6 values) in ZrO2 and its alloys."], "members": [{"member": "-1%", "note": "In every method the monoclinic cell lies 37 to 45% of the way from the pure phase to the tetragonal phase, so its permittivity can be far from an undistorted one's.", "r²SCAN+rVV10": 23.0, "r²SCAN": 22.3, "PBEsol": 22.9}, {"member": "0%", "note": "In every method the monoclinic cell lies 36 to 43% of the way from the pure phase to the tetragonal phase, so its permittivity can be far from an undistorted one's.", "r²SCAN+rVV10": 24.3, "r²SCAN": 23.1, "PBEsol": 23.6}], "agreement": {"margin": 0.2, "all methods": {"on_each_member's_sign": {"agree": 2, "disagree": 0}, "on_each_pair's_order": {"agree": 1, "disagree": 0}}, "r²SCAN against r²SCAN+rVV10": {"on_each_member's_sign": {"agree": 2, "disagree": 0}, "on_each_pair's_order": {"agree": 1, "disagree": 0}, "mean_difference": -0.95, "mean_absolute_difference_as_percent_of_the_mean_size": 4.0, "mean_absolute_difference_in_changes_between_members_as_percent_of_their_mean_size": 38.5}, "PBEsol against r²SCAN+rVV10": {"on_each_member's_sign": {"agree": 2, "disagree": 0}, "on_each_pair's_order": {"agree": 1, "disagree": 0}, "mean_difference": -0.4, "mean_absolute_difference_as_percent_of_the_mean_size": 1.7, "mean_absolute_difference_in_changes_between_members_as_percent_of_their_mean_size": 46.2}}}, {"quantity": "the monoclinic phase's static permittivity normal to the film, with its long axis (when stress-free) at about 55° to the film's normal, its twofold axis at about 55° to the film's normal and the normal within its obtuse angle", "methods_and_checks": ["DFT, for one domain at 0 K, from structures that the learned potential PET-MAD proposed. Each functional has its own relaxations. Against measurements, the static permittivity of stress-free cells in r²SCAN+rVV10 had errors of −31 to +145% (8 values) in HfO2 and its alloys and −11 to +27% (6 values) in ZrO2 and its alloys."], "members": [{"member": "1%", "r²SCAN+rVV10": 22.2, "r²SCAN": 22.6, "PBEsol": 22.9, "LDA": 21.5}, {"member": "2%", "r²SCAN+rVV10": 21.7, "r²SCAN": 22.0, "PBEsol": 22.4, "LDA": 21.0}, {"member": "3%", "r²SCAN+rVV10": 21.3, "r²SCAN": 21.7, "PBEsol": 22.1, "LDA": 20.8}], "agreement": {"margin": 0.2, "all methods": {"on_each_member's_sign": {"agree": 3, "disagree": 0}, "on_each_pair's_order": {"agree": 2, "disagree": 0, "too_close_to_tell": 1}}, "r²SCAN against r²SCAN+rVV10": {"on_each_member's_sign": {"agree": 3, "disagree": 0}, "on_each_pair's_order": {"agree": 3, "disagree": 0}, "mean_difference": 0.367, "mean_absolute_difference_as_percent_of_the_mean_size": 1.7, "mean_absolute_difference_in_changes_between_members_as_percent_of_their_mean_size": 11.1}, "PBEsol against r²SCAN+rVV10": {"on_each_member's_sign": {"agree": 3, "disagree": 0}, "on_each_pair's_order": {"agree": 3, "disagree": 0}, "mean_difference": 0.733, "mean_absolute_difference_as_percent_of_the_mean_size": 3.4, "mean_absolute_difference_in_changes_between_members_as_percent_of_their_mean_size": 11.1}, "LDA against r²SCAN+rVV10": {"on_each_member's_sign": {"agree": 3, "disagree": 0}, "on_each_pair's_order": {"agree": 2, "disagree": 0, "too_close_to_tell": 1}, "mean_difference": -0.633, "mean_absolute_difference_as_percent_of_the_mean_size": 2.9, "mean_absolute_difference_in_changes_between_members_as_percent_of_their_mean_size": 22.2}}}]}